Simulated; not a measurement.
{"formula": "LiGaSi2O6", "space_group": "C2/c", "property": "dielectric response", "method": {"name": "r²SCAN perturbation theory, at 0 K", "program": "dft", "known_error": "In our tests against measurements, in r²SCAN, electronic permittivities of main-group and closed-shell compounds were typically 4% too high (65 crystals), and static ones under 20 were 4% off (85, mostly measured at room temperature)."}, "notes": ["The indices and the reflectance, at normal incidence, hold well below the gap and above the vibrations, and the polarisability is by Clausius and Mossotti's relation. A single permittivity is a mean over directions, and the single index and the reflectance follow from the mean electronic permittivity. The principal indices are listed lowest first, and the birefringence is their spread.", "Tensors have x along a and y in the plane of a and b, and a Born tensor is that of the atom at its site's listed position, with a row for each direction of the field. An element's sites are numbered in the structure's order.", "The listed frequencies are harmonic, at Γ and transverse, with each degenerate set given once. Stability away from Γ wasn't calculated.", "The remaining notes are on the crystal's structure and ground state.", "The gap in r²SCAN is typically 20 to 30% too narrow, by our tests."], "values": {"static_permittivity": 8.84, "electronic_permittivity": 2.92, "ionic_permittivity": 5.92, "refractive_index": 1.71, "principal_refractive_indices": [1.704, 1.705, 1.717], "birefringence": 0.013, "reflectance_below_the_gap": 0.068, "electronic_polarisability_Å3_per_formula_unit": 9.46, "static_permittivity_tensor": [[7.56, 0, 0.7], [0, 9.6, 0], [0.7, 0, 9.35]], "electronic_permittivity_tensor": [[2.91, 0, -0.01], [0, 2.9, 0], [-0.01, 0, 2.94]], "born_charges_e": [{"site": "Li", "mean": 1.13, "tensor": [[1.06, 0, 0.04], [0, 1.14, 0], [0.04, 0, 1.2]]}, {"site": "Ga", "mean": 3.28, "tensor": [[3.34, 0, -0.08], [0, 3.27, 0], [-0.08, 0, 3.22]]}, {"site": "Si", "mean": 3.35, "tensor": [[3.27, -0.41, -0.02], [-0.19, 3.33, -0.17], [-0.01, -0.05, 3.46]]}, {"site": "O1", "mean": -1.91, "tensor": [[-2.22, 0.3, -0.26], [0.24, -1.56, -0.15], [-0.24, -0.11, -1.95]]}, {"site": "O2", "mean": -1.83, "tensor": [[-1.73, 0.66, -0.01], [0.6, -2.3, 0.11], [-0.01, 0.08, -1.46]]}, {"site": "O3", "mean": -1.82, "tensor": [[-1.52, 0.29, 0.3], [0.25, -1.67, -0.65], [0.28, -0.71, -2.27]]}], "infrared_active_frequencies_cm-1": [86, 171, 220, 236, 260, 274, 289, 298, 324, 353, 381, 392, 404, 407, 447, 454, 493, 546, 556, 643, 786, 831, 858, 1030, 1034, 1053, 1104], "permittivity_that_each_adds": [0.07, 1.06, 0.26, 0.54, 0.15, 0.95, 0.26, 0.04, 0.0, 0.36, 0.1, 0.24, 0.04, 0.02, 0.71, 0.11, 0.12, 0.04, 0.05, 0.06, 0.0, 0.02, 0.29, 0.13, 0.13, 0.11, 0.07], "other_optical_frequencies_cm-1": [82, 145, 168, 178, 193, 218, 245, 247, 259, 296, 302, 326, 336, 362, 365, 387, 406, 471, 505, 535, 549, 573, 689, 789, 859, 948, 1018, 1032, 1057, 1113], "highest_polar_longitudinal_frequency_cm-1": 1194}, "structure": {"cell": {"a": 9.563, "b": 8.594, "c": 5.274, "beta": 110.34}, "sites": [["Li", "4e", 0, 0.243, 0.25], ["Ga", "4e", 0, 0.5987, 0.25], ["Si", "8f", 0.2026, 0.0912, 0.7383], ["O", "8f", 0.114, 0.4159, 0.1444], ["O", "8f", 0.133, 0.2616, 0.6707], ["O", "8f", 0.1432, -0.0034, 0.4537]], "relaxed_in": "r²SCAN", "starting_structure": "a measured one from the Crystallography Open Database"}, "ground_state": {"method": "r²SCAN", "program": "dft", "energy_above_hull_meV_per_atom": 13, "magnetic_order": "none"}, "notes_on_the_results": {"notes": ["Of the 5.92 that the ions add to the mean permittivity, 1.06 comes from the vibration at 171 cm⁻¹ (kinetic energy 58% O and 26% Ga), 0.95 from that at 274 cm⁻¹ (41% Li, 31% O and 19% Ga) and 0.71 from that at 447 cm⁻¹ (78% O and 18% Si). The polar vibrations' mean frequency, weighted by what each adds and taken over inverse squares, is 269 cm⁻¹. That leaves out those under 171 cm⁻¹, which together add only 0.07.", "The lowest optical vibration's kinetic energy is 88% O, and the highest one's 85% O and 14% Si.", "The structure's symmetry forbids piezoelectricity."]}, "run_times": {"this_property": ["r²SCAN DFPT Γ-point phonons, permittivity and Born charges with their ground state (20 atoms, 48 k-points, further k-points of its own for the field's response): 27 s on 16 vCPUs (AMD EPYC)."]}}